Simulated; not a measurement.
{"formula": "AgGaS2", "space_group": "I-42d", "property": "the optical frequencies, with the atoms that move in each", "method": {"name": "lattice dynamics at Γ, starting from the crystal as relaxed in PBE", "program": "our DFT code", "run_in": "PBE", "as_run": ["Our DFT code calculated the vibrations at Γ by perturbation theory in PBE, for the relaxed crystal."], "in_general": "The harmonic frequencies at the zone centre of the primitive cell are calculated in the ground state's own method and magnetic order, for a metal or an insulator. They leave out the longitudinal shift, anharmonicity and the rest of the zone, so they can't show that a crystal is stable. Against 15 or more crystals' measurements, r²SCAN's and HSE06's highest frequency was typically 2 or 3% off, more if soft. Our DFT code gives the force constants, or VASP the forces on displaced atoms, from which our own scripts take them. The scripts impose the crystal's symmetry and the acoustic sum rule, and find the modes."}, "notes": ["Our DFT code calculated the vibrations at Γ by perturbation theory in PBE, for the relaxed crystal."], "structure": {"cell": {"a": 5.774, "c": 10.621}, "sites": [["Ag", "4a", 0, 0, 0], ["Ga", "4b", 0, 0, 0.5], ["S", "8d", 0.2862, 0.25, 0.125]], "relaxed_in": "PBE", "starting_structure": "a measured one from the Crystallography Open Database"}, "values": {"lowest_optical_vibration_at_Γ_in_cm⁻¹": 36, "highest_vibration_at_Γ_without_the_longitudinal_shift_in_cm⁻¹": 334}, "notes_on_the_results": {"notes": ["Optical vibrations at Γ in cm⁻¹, each with the element that has the largest share of its kinetic energy: 36 (×2, 83% Ag), 56 (92% Ag), 61 (49% Ag), 92 (×2, 44% Ga), 149 (×2, 63% Ga), 181 (75% Ga), 198 (80% S), 211 (×2, 85% S), 234 (100% S), 272 (100% S), 296 (×2, 60% S), 309 (79% S), 330 (100% S), 333 (82% S), 334 (×2, 83% S). In a polar crystal these are the transverse frequencies.", "Each element's frequency in cm⁻¹, if one of its atoms moved in every primitive cell, all in step, with the other atoms held, as a root mean square over sites and directions: Ag 80, Ga 190 and S 261. The root mean square of all the frequencies at Γ, with the three acoustic ones as zero, is 211 cm⁻¹."]}, "run_times": {"this_calculation": ["Our DFT code, PBE DFPT Γ-point phonons with their ground state, 2 runs (8 atoms): 46 s (147 k-points) and 2.4 min (600 k-points) on 16 vCPUs (Intel Xeon)."]}}